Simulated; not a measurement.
{"formula": "AsF5", "space_group": "P6_3/mmc", "property": "band gap", "method": {"name": "HSE06, without phonons or spin–orbit coupling, but for the values that name the coupling", "program": "dft", "known_error": "In our tests on crystals of molecules or rare-gas atoms, HSE06's gap was 2 to 4.6 eV narrower than our G₀W₀'s and 3.8 narrower than one measured band gap, though 0.3 above one edge of absorption."}, "caution": "The crystal's structure or ground state is in some doubt; see the notes after the results.", "values": {"band_gap_eV": 7.6, "gap_type": "direct", "valence_top_at": "Γ", "conduction_bottom_at": "Γ", "least_direct_gap_eV": 7.6, "band_gap_with_spin_orbit_eV": 7.59}, "structure": {"cell": {"a": 5.571, "c": 6.125}, "sites": [["As", "2c", "1/3", "2/3", 0.25], ["F", "4f", "1/3", "2/3", 0.5307], ["F", "6h", 0.1597, 0.3194, 0.25]], "relaxed_in": "r²SCAN+rVV10", "starting_structure": "a measured one from the Crystallography Open Database"}, "ground_state": {"method": "r²SCAN+rVV10", "program": "dft", "energy_above_hull_meV_per_atom": 0, "band_gap_eV": 5.93, "magnetic_order": "none"}, "notes_on_the_results": {"notes": ["The gap with spin–orbit coupling is HSE06's, less the 0.01 eV that the coupling takes from the gap in r²SCAN on this structure.", "The remaining notes are on the crystal's structure and ground state.", "Its volume ends 11% smaller than in the measured structure from which it began. The calculation leaves out thermal and zero-point expansion.", "Only estimates put some other structures of this formula higher, so one may still be lower. They rest partly on a stored DFT result in the DFT code's r²SCAN+rVV10, and partly on a structure that a learned potential relaxed, and DFT didn't."]}, "run_times": {"this_property": ["HSE06 single point with band energies (12 atoms, 48 k-points, bands at 4 k-points): 14 s on 16 vCPUs (AMD EPYC).", "r²SCAN single point, 2 runs (12 atoms): 4 s (4×4×4 k-mesh) and 9 s (294 k-points) on 4 vCPUs.", "r²SCAN single point with band energies, 2 runs (12 atoms, 4×4×4 k-mesh): 5 s (bands at 3 k-points) and 10 s (bands at 58 k-points) on 4 vCPUs (AMD EPYC).", "r²SCAN+SOC single point with band energies (12 atoms, 4×4×4 k-mesh, with a search for the band edges over many further k-points): 5 s on 16 vCPUs (AMD EPYC).", "Together these used 6.9 vCPU-minutes.", "Of these, the runs added for a study of the band edges with spin–orbit coupling (methods run: r²SCAN, r²SCAN+SOC) used 3.2 vCPU-minutes.", "A calculation may also rest on runs that weren't added for it."]}}